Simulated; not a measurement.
{"property": "capture of carriers at a defect's level", "host": "zinc-blende GaAs", "formula": "GaAs", "space_group": "F-43m", "defect": "F on a site of As", "symbol": "F_As", "level": "(+2/+1)", "series": ["Capture at the levels of F_As in zinc-blende GaAs", "Capture at the (+2/+1) level of F_As in zinc-blende GaAs, alone and with a neighbouring defect", "Capture at the (+2/+1) level of defects on a site of As in zinc-blende GaAs", "Capture at the (+2/+1) level of F on an anion's site, in several hosts"], "method": "Every value is calculated by DFT, and not measured, in our plane-wave PAW DFT code. Each is under its method's name: the screened hybrid HSE06; DD-r²SCAN, which is r²SCAN with a share of 1/ε∞ = 0.086 of unscreened exact exchange; the middle-range hybrid HISS; or plain r²SCAN, whose gap is too narrow. The cell has 216 sites, on r²SCAN's lattice, with one mean-value k-point and smooth cutoffs centred on 510 eV (HSE06 and HISS) and 570 eV (DD-r²SCAN and r²SCAN). The defect's runs and the band edges take large frozen cores for As. Each charge's start came from a search of many sites, shapes and spins in r²SCAN and HSE06. HSE06 relaxed those starts. To find two states that a downhill path joins, one charge's structure is then given the other charge and relaxed. Each method relaxed both states at those spins, and followed each along the line through the minima, with closed shells kept unpolarised. Lower electronic states were searched for at both minima's structures, and not at the other points. The points take a looser SCF tolerance than the default, which moved a test's energy by under 0.2 meV. Where the carrier leaves its orbital on the defect, the difference of the two curves is extended as a straight line. Levels have Kumagai and Oba's correction (Phys. Rev. B 89, 195205), and count from that method's own band edges. The ions beyond the cell are added, as a second vibration that a point charge displaces, to the relaxation energies, Huang–Rhys factors, light, barriers and cross-sections. Cross-sections follow Alkauskas, Yan and Van de Walle (Phys. Rev. B 90, 075202), on each method's anharmonic curves. All take HSE06's electron–phonon coupling with the bands within 26 meV of the edge, uncorrected for the cell's charge, and a point charge's Sommerfeld factor at HSE06's harmonic mean mass. That analysis is by our own code. There is no spin–orbit coupling, dispersion term, vibrational entropy or narrowing of the gap by vibrations.", "lab_check": {"result": "This kind missed most of the marks that were set before it was compared with measurements. Only its levels passed. The figures are HSE06's, mostly for Si, Ge and GaN, and no gate oxide or silicon nitride was checked.", "levels": "Passed in HSE06 and DD-r²SCAN, and missed in the other two. 55 of 57 were found, and missed by 0.13 eV on average (10% of the gap), and by up to 0.67. DD-r²SCAN's missed by 0.13, HISS's by 0.18 and r²SCAN's by 0.28. Differences within a host missed by 0.14 eV, which is 90% of their mean size, though those over 0.2 eV had the right sign in 93% of pairs. The only three in oxides (Ga₂O₃ and ZnO) were all about 0.4 eV too shallow (34 to 71% of their depth). HSE06's gaps of GaN and AlN are 8% too narrow, and the other hybrids' 5 to 16% too wide. Oxides' gaps may be further off.", "relaxation_energies": "Missed. 20 were too large by 0.17 eV on average (53% of the measured mean), as an offset and not a factor, and the other hybrids' were larger still. In GaN about 0.07 eV of that comes from how the measured ones are defined. Changes within a host were good to 28%, and those over 0.1 eV had the right sign in 96% of pairs. Ten phonon energies were 37% too low, largely as they leave out the ions beyond the cell.", "light": "Missed. All 16 energies were too low, by 0.45 eV on average (17%; DD-r²SCAN's missed by 12% and HISS's by 11%) and by up to 1.3 in ZnO, though changes over 0.2 eV within a host all had the right sign. Ten widths in GaN were within 11% on average, but their order was unreliable.", "cross_sections": "Missed badly. 30 of 44 got a value. The 16 that release under three times their relaxation energy were off by a median factor of 10, and by up to 10⁵. The other 14 were off by a median factor of about 6,000, and by up to 10¹⁰ or more, nearly all too low, as were all 7 at attractive centres.", "barriers": "Missed. The cross-sections' own had a value for only 11, which missed by 0.02 eV on average, or as much as their size. Of the 16 classical barriers on the curves, 8 were under 0.1 eV, and the rest were 0.12 to 2.3 eV. So a high barrier or a small cross-section here doesn't show that the real capture is slow."}, "known_error": "A random sample, of 69 levels of 25 defects, was repeated in HSE06 in a cell about twice as large, at one k-point. In gaps over 2 eV the levels moved by 0.3% of the gap on average, the relaxation energies by 1.5% of their mean and the barriers by 5% of theirs. In narrower gaps those were 1.3%, 7% and 27%, the last mostly in a few cases. Cross-sections typically moved under twofold, but at worst by over 10⁵ (in Ge). By the later, fuller set of those repeats, about one in nine distances between the minima, and one in seven Huang–Rhys factors, moved by 10% or more. Searching 26 crossings in all coordinates changed their barriers by about 20% of their mean, and lowered 5 by over 0.1 eV. In a small cell, VASP's HSE06 repeated 172 sums of the two relaxation energies to 0.3% of their mean in the wider gaps, and to 0.5% in the narrower. In one more it ended in another electronic state, and was 55% higher. A barrier that rests on an extended curve is rough. Searching 47 defects again, with three times the random moves, found a state that was over 0.1 eV lower at 5 of their 154 stable charges (3%), all in oxides.", "definitions": "Q is the mass-weighted distance along the straight line from the higher charge's minimum (x = 0) to the lower's (x = 1). A charge's relaxation energy is its energy at the other's structure above its own minimum. Its phonon energy is from the cell's curvature along Q about that minimum, and its Huang–Rhys factor counts the phonons in its relaxation. A barrier on the curves is the least classical energy at which the two states meet, with the carrier at its band's edge. Tunnelling or a crossing off the line can make a real activation energy far lower, and a repulsive centre's field adds to it. Marcus's is (released − λ)²/4λ, for the mean relaxation energy λ, where the two are within twofold. A capture is inverted if it releases more than the final charge's relaxation energy. Light's energies are vertical ones, between the level and that band's edge. They're given where they lie in the gap and both charges keep the carrier on the defect, and don't show that it glows. A width is at half height, for a Gaussian. It takes one vibration along the line for all those in the cell, and so is narrower than they would give wherever soft and stiff ones both take part. A cross-section is for direct capture by many phonons alone, into one final structure, and is the coefficient over √(3kT/m), with the density-of-states mass. It leaves out capture through excited or hydrogen-like states, other vibrations, Auger capture and light, so a real one can be far larger. The carrier is taken to be in its band, though many oxides trap holes by themselves. A host's atom between the sites, with an empty site beside it, has sometimes just swung aside by about 1 Å, with its bonds whole. A small v is a vacancy.", "notes_with_values_in_HSE06_unless_they_name_another_method": ["Some of these results are doubtful; see the notes after them."], "band_gap_eV": {"HSE06": 1.35, "DD-r²SCAN": 1.35, "HISS": 1.72, "r²SCAN": 0.96}, "level_above_valence_band_eV": {"HSE06": 0.79, "DD-r²SCAN": 0.71, "HISS": 0.99, "r²SCAN": 0.5}, "distance_between_the_minima_u½Å": {"HSE06": 5.21, "DD-r²SCAN": 5.08, "HISS": 4.95, "r²SCAN": 5.01}, "longest_move_of_an_atom_Å": {"HSE06": 0.55, "DD-r²SCAN": 0.54, "HISS": 0.53, "r²SCAN": 0.53}, "part_of_each_relaxation_energy_from_ions_beyond_the_cell_eV": 0.01, "states": [{"charge": 2, "net_spin_μB": 0, "structure_in_HSE06": "One F lies 0.80 Å from a 4-fold site of As, with 2 Ga at 2.06 to 2.07 Å.", "relaxation_energy_eV": {"HSE06": 0.56, "DD-r²SCAN": 0.55, "HISS": 0.61, "r²SCAN": 0.49}, "phonon_energy_meV": {"HSE06": 13, "DD-r²SCAN": 13, "HISS": 14, "r²SCAN": 13}, "Huang_Rhys_factor": {"HSE06": 41.0, "DD-r²SCAN": 40.0, "HISS": 42.0, "r²SCAN": 37.0}}, {"charge": 1, "net_spin_μB": 1, "structure_in_HSE06": "One F lies 0.93 Å from a 4-fold site of As, with 2 Ga at 2.02 to 2.04 Å.", "relaxation_energy_eV": {"HSE06": 0.35, "DD-r²SCAN": 0.37, "HISS": 0.37, "r²SCAN": 0.33}, "phonon_energy_meV": {"HSE06": 13, "DD-r²SCAN": 13, "HISS": 14, "r²SCAN": 12}, "Huang_Rhys_factor": {"HSE06": 27.0, "DD-r²SCAN": 27.0, "HISS": 26.0, "r²SCAN": 26.0}}], "electron_capture": {"reaction": "F_As(+2) + e⁻ → F_As(+1)", "centre": "attractive", "energy_released_eV": {"HSE06": 0.56, "DD-r²SCAN": 0.63, "HISS": 0.73, "r²SCAN": 0.46}, "barrier_on_the_curves_eV": {"HSE06": "not found, as the level stops moving", "DD-r²SCAN": "not found, as the level stops moving", "HISS": "not found, as the level stops moving", "r²SCAN": 0.06}, "Marcus's_barrier_eV": {"HSE06": 0.01, "DD-r²SCAN": 0.02, "HISS": 0.03, "r²SCAN": 0.0}, "emitted_light_eV": {"HSE06": 0.21, "DD-r²SCAN": 0.26, "HISS": 0.36, "r²SCAN": 0.13}, "its_width_at_0_K_eV": {"HSE06": 0.1, "DD-r²SCAN": 0.11, "HISS": 0.1, "r²SCAN": 0.1}, "absorbed_light_that_frees_the_carrier_eV": {"HSE06": 1.12, "DD-r²SCAN": 1.18, "HISS": 1.34, "r²SCAN": 0.95}, "doubts_on_the_cross_section": "An attractive centre often captures much faster through its hydrogen-like states.", "direct_multiphonon_cross_section_at_300_K_cm²": {"r²SCAN": 2.7e-13}, "in_HSE06": {"coupling_eV_per_u½Å": 0.036, "coupling_taken_at": "F_As(+1)", "Sommerfeld_factor_at_300_K": 5.9}}, "hole_capture": {"reaction": "F_As(+1) + h⁺ → F_As(+2)", "centre": "repulsive", "energy_released_eV": {"HSE06": 0.79, "DD-r²SCAN": 0.71, "HISS": 0.99, "r²SCAN": 0.5}, "barrier_rests_on_an_extended_curve_in": "HSE06 and DD-r²SCAN", "barrier_on_the_curves_eV": {"HSE06": 0.03, "DD-r²SCAN": 0.02, "HISS": 0.07, "r²SCAN": 0.0}, "Marcus's_barrier_eV": {"HSE06": 0.06, "DD-r²SCAN": 0.04, "HISS": 0.13, "r²SCAN": 0.0}, "emitted_light_eV": {"HSE06": 0.23, "DD-r²SCAN": 0.17, "HISS": 0.38}, "its_width_at_0_K_eV": {"HISS": 0.22}, "absorbed_light_that_frees_the_carrier_eV": {"HSE06": 1.14, "DD-r²SCAN": 1.08, "HISS": 1.36, "r²SCAN": 0.83}, "direct_multiphonon_cross_section_at_300_K_cm²": {"HSE06": 3.5e-16, "DD-r²SCAN": 4.8e-16, "HISS": 8.2e-17, "r²SCAN": 6.6e-16}, "its_range_among_the_hybrids_in_decades": 0.8, "in_HSE06": {"coupling_eV_per_u½Å": 0.0051, "coupling_taken_at": "F_As(+2)", "Sommerfeld_factor_at_300_K": 0.13, "coefficient_at_300_K_cm³_per_s": 5.3e-09, "cross_section_cm²": {"150 K": 1.3e-16, "450 K": 4.6e-16}, "its_activation_energy_near_300_K_eV": 0.02}}, "agreement_between_methods": {"the_level_lies": {"in the gap's upper half": "HSE06, DD-r²SCAN, HISS and r²SCAN"}, "the_electron's_capture_is": {"inverted": "HSE06, DD-r²SCAN, HISS and r²SCAN"}, "the_hole's_capture_is": {"inverted": "HSE06, DD-r²SCAN, HISS and r²SCAN"}, "range_of_λ_among_the_hybrids_as_percent_of_its_mean": 8}, "atoms_in_HSE06": {"orbital_that_takes_the_carrier": "By Löwdin's projections at x = 0.4 and one k-point, which can make like atoms differ, it has 35% on Ga3 (mostly p), 15% on Ga4 (mostly p) and 5% on Ga2 (mostly p), and 13% on the half of the atoms that is furthest from the defect.", "bonds_and_near_distances_that_change_most_Å_from_+2_to_+1": ["Ga3–As1 2.394 → 2.476", "Ga3–As2 2.394 → 2.454", "Ga3–As3 2.395 → 2.455", "As3–Ga6 2.490 → 2.457", "As2–Ga5 2.491 → 2.458", "Ga1–F1 2.055 → 2.024"], "columns": "atom | place at x = 0, in Å from the defect's middle | move to x = 1, in Å | moments at x = 0 and 1, in μB | Bader charges likewise", "nearest_atoms": ["F1 | 0.00 0.00 0.00 | -0.07 -0.13 0.08 | 0.00 0.04 | -0.82 -0.84", "Ga1 | 1.35 -0.75 1.35 | 0.01 -0.01 0.01 | 0.00 0.02 | 1.03 1.04", "Ga2 | -1.36 -0.75 -1.36 | -0.01 0.00 0.00 | 0.00 0.03 | 1.02 1.03", "Ga3 | 1.70 2.50 -1.71 | -0.34 -0.26 0.34 | 0.00 0.38 | 0.78 0.60", "Ga4 | -1.72 2.50 1.71 | 0.10 -0.04 -0.10 | 0.00 0.07 | 0.78 0.76", "As1 | 2.87 0.76 -2.87 | -0.07 0.06 0.06 | 0.00 0.05 | -0.80 -0.80", "As2 | 2.86 3.67 0.03 | -0.02 -0.01 -0.04 | 0.00 0.06 | -0.80 -0.80", "As3 | -0.04 3.67 -2.87 | 0.04 -0.02 0.02 | 0.00 0.07 | -0.81 -0.81", "Ga5 | 4.28 5.09 -1.44 | -0.02 -0.02 0.01 | 0.00 0.02 | 0.81 0.81", "Ga6 | 1.43 5.09 -4.29 | -0.01 -0.02 0.02 | 0.00 0.02 | 0.81 0.82"]}, "curves_in_HSE06": {"columns": "x | Q in u½Å | the cell's energy in eV above its own minimum, of F_As(+2) | of F_As(+1). Brackets mark a point that the curve leaves out, as one charge's electrons are changing their state there or before it, and a dash one that wasn't obtained.", "points": ["-2.08 | -10.80 | 2.555 | –", "-1.53 | -7.96 | 1.397 | –", "-1.01 | -5.27 | 0.607 | (0.908)", "-0.50 | -2.60 | 0.145 | 0.593", "0.00 | 0.00 | 0.000 | 0.333", "0.20 | 1.04 | 0.022 | 0.240", "0.40 | 2.08 | 0.089 | 0.151", "0.60 | 3.12 | 0.200 | 0.074", "0.80 | 4.16 | 0.352 | 0.020", "1.00 | 5.21 | 0.544 | 0.000", "1.54 | 8.02 | (1.212) | 0.165", "2.02 | 10.54 | (1.798) | 0.589", "2.57 | 13.38 | – | 1.100", "3.12 | 16.23 | – | 1.630"]}, "host_crystal": {"primitive_cell_Å": ["2.8340 -2.8341 0.0000", "-2.8340 0.0000 -2.8340", "2.8340 2.8341 0.0000"], "supercell_matrix": [[3, 6, 3], [3, 0, 3], [3, 0, -3]], "nearest_image_Å": 17, "means_over_directions_in_r²SCAN": {"optical_permittivity": 11.67, "static_permittivity": 13.6, "mean_longitudinal_optical_phonon_meV": 36}, "masses_of_one_band_and_valley_in_HSE06": {"electron": {"density_of_states": 0.061, "harmonic_mean": 0.061}, "hole": {"density_of_states": 0.58, "harmonic_mean": 0.13}}}, "notes_on_the_results": {"notes_with_values_in_HSE06_unless_they_name_another_method": ["F_As(+1) is never the lowest charge (a negative U), by at least 0.25 eV: +2 and 0 are equal at 0.54 eV from the valence band's edge.", "In HSE06, DD-r²SCAN and HISS the level stops moving along the line before it reaches the conduction band. An excited state, which an extended curve may follow, or other motions could still take it there, so this doesn't show that electrons are captured slowly.", "In this host bonds that should be equal can come out slightly unequal. "]}, "run_times": ["HSE06 relaxation and search for lower electronic states in our DFT code, 3 runs (216 atoms): 44 to 84 s each on one H100.", "HSE06 in our DFT code: both charges' relaxations, the points of both curves, and the searches for lower electronic states (216 atoms): 493 s on one H100.", "HSE06 relaxation of the perfect supercell, and band edges in the primitive cell, in our DFT code (216 atoms): 16 s on one H100.", "HSE06 electron–phonon couplings with the band edges in our DFT code (216 atoms): 519 s on one H100.", "DD-r²SCAN in our DFT code: both charges' relaxations, the points of both curves, and the searches for lower electronic states (216 atoms): 588 s on one H100.", "DD-r²SCAN relaxation of the perfect supercell, and band edges in the primitive cell, in our DFT code (216 atoms): 19 s on one H200.", "HISS in our DFT code: both charges' relaxations, the points of both curves, and the searches for lower electronic states (216 atoms): 554 s on one H100.", "HISS relaxation of the perfect supercell, and band edges in the primitive cell, in our DFT code (216 atoms): 32 s on one H100.", "r²SCAN in our DFT code: both charges' relaxations, the points of both curves, and the searches for lower electronic states (216 atoms): 3,433 s on 32 vCPUs (AMD EPYC 9755).", "r²SCAN relaxation of the perfect supercell, and band edges in the primitive cell, in our DFT code (216 atoms): 72 s on 32 vCPUs (AMD EPYC)."]}